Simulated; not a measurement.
{"formula": "SmCu2In", "space_group": "Fm-3m", "property": "surface energy and work function", "of": {"face": "(1 1 0)", "termination": "SmCu2In, with SmCu2In at 2.36 Å beneath it as cut"}, "method": {"name": "r²SCAN on a slab", "program": "our DFT code", "known_error": "In our r²SCAN tests, work functions were 0.2 eV too low on average and up to 0.7 (37 faces of 16 crystals), and five elements' mean surface energies within 21% of measurement; compounds' are untested."}, "notes": ["The surface stress is rough: in our test on one face of a metal, it went from 0.8 to 1.9 N/m with the mesh and the thickness.", "The cut breaks 12.7 Cu–Cu (3.33 Å), 12.7 Cu–In (2.89 Å), 12.7 Sm–Cu (2.89 Å) and 12.7 Sm–In (3.33 Å) bonds per nm², for the two new faces together.", "The slab is bare and stoichiometric. A learned potential (PET-OMat) chose its cut and starting positions, from which r²SCAN relaxed it. A reconstruction may have been missed, and no other thickness was tried.", "The remaining notes are on the crystal's structure and ground state.", "Sm is calculated as trivalent, with its 4f electrons held in the core, so their moment and levels are left out. Its PAW file is pslibrary's, regenerated with an added f projector that was set by agreement with VASP."], "values": {"surface_energy_J_per_m2": 1.28, "work_function_eV": 3.38, "tensile_surface_stress_averaged_over_directions_N_per_m": 1.9, "outer_atoms_move_out_from_slab_middle_A": {"Sm": 0.22, "Cu": -0.14, "In": -0.07}}, "structure": {"cell": {"a": 6.669}, "sites": [["Sm", "4a", 0, 0, 0], ["Cu", "8c", 0.25, 0.25, 0.25], ["In", "4b", 0.5, 0.5, 0.5]], "relaxed_in": "r²SCAN", "starting_structure": "a measured one from the Crystallography Open Database", "slab": {"atoms": 28, "thickness_A": 16.5, "surface_cell": {"a": 4.72, "b": 6.67, "gamma": 90.0}}}, "ground_state": {"method": "r²SCAN", "program": "our DFT code", "energy_above_hull_meV_per_atom": 24, "magnetic_order_without_4f_moments": "none"}, "run_times": {"this_property": ["The learned potential PET-OMat, first guess at the structure, which DFT may not use (4 atoms): 9 s on 4 vCPUs (AMD EPYC).", "The learned potential PET-OMat, screening and relaxations of candidate slabs, 3 runs (at most 112 atoms): from 38 s (1 face) to 2.5 min (8 faces) on 16 vCPUs (AMD EPYC), summing to 4.0 min.", "Our DFT code, r²SCAN relaxation in a fixed cell, 3 runs (cell with vacuum): from 13 s (16 atoms, 64 k-points, 4 steps) to 1.7 min (28 atoms, 48 k-points, 5 steps) on 16 vCPUs (Intel Xeon), summing to 3.3 min.", "Our DFT code, r²SCAN single point, 3 runs (cell with vacuum): from 29 s (16 atoms, 144 k-points) to 3.5 min (40 atoms, 81 k-points) on 16 vCPUs (Intel Xeon), summing to 4.7 min.", "Our DFT code, r²SCAN single point, 3 runs: from 35 s (4 atoms, 2,448 k-points) to 71 s (4 atoms, 3,024 k-points) on 4 vCPUs (Intel Xeon), summing to 2.9 min.", "Together these used 3.4 vCPU-hours.", "These runs were for 3 cuts of its faces together."]}}